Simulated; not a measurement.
{"formula": "Y2Ru2Zn", "space_group": "C2/c", "property": "electric field gradients and quadrupole couplings", "method": {"name": "r²SCAN", "program": "dft", "known_error": "In our tests on 74 crystals, none a known magnet or with a U, 83 quadrupole couplings lay typically 10% from the measured ones, but small ones can be far off, and in four salts with nearly degenerate d orbitals Fe's Mössbauer splittings were mostly 1.6 to 3 times too large."}, "notes": ["The gradients are for atoms at rest. Vzz is the tensor's principal value of largest size. A coupling is the size of eQVzz/h, for the isotope's tabulated quadrupole moment Q (Stone, IAEA, INDC(NDS)-0833, 2021).", "The gradients are those of the magnetic state, whose order, uneven filling of the orbitals or slight distortion can give a site a gradient or an asymmetry that the structure's symmetry forbids. Where it makes a site's atoms differ, the largest is given. An NQR line leaves out the hyperfine field of that order, which would split it."], "caution": "Some of these results are doubtful; see the notes after them.", "structure": {"cell": {"a": 9.562, "b": 5.446, "c": 7.964, "beta": 105.32}, "sites": [["Y", "8f", 0.1479, 0.1483, 0.1482], ["Ru", "8f", 0.1384, 0.3549, 0.5091], ["Zn", "4e", 0, 0.6353, 0.25]], "relaxed_in": "r²SCAN", "starting_structure": "a calculated one from the Alexandria database"}, "values": {"sites": {"Y": {"Vzz_1e21_V_per_m2": 7.09, "asymmetry": 0.62}, "Ru": {"Vzz_1e21_V_per_m2": 5.33, "asymmetry": 0.75, "isotope": "101Ru", "quadrupole_coupling_size_MHz": 59.3, "highest_NQR_line_MHz": 16.3}, "Zn": {"Vzz_1e21_V_per_m2": -6.43, "asymmetry": 0.42, "Vzz_axis": "towards a neighbouring Ru", "isotope": "67Zn", "quadrupole_coupling_size_MHz": 19.0, "highest_NQR_line_MHz": 5.51}}}, "ground_state": {"method": "r²SCAN", "program": "dft", "energy_above_hull_meV_per_atom": 43, "magnetic_order": "ferromagnetic", "kind_of_order_is_decided_in_this_method": false}, "notes_on_the_results": {"notes": ["At Y and Ru, a coarser mesh of k-points may change the gradient by up to a quarter, or by 0.04 × 10²¹ V/m² where it is small.", "The remaining notes are on the crystal's structure and ground state.", "Another structure of this formula, one from OQMD in space group Immm, lies 35 meV per atom below the crystal.", "The magnetic order is undecided, since the lowest states are too close to rank with confidence. DFT often gives a metal weak moments that the real one lacks, so this one's may not be real.", "The ground state leaves out spin–orbit coupling, which is strong on Ru, and can change or remove the moments, and with them the order and any gap."]}, "run_times": {"this_property": ["r²SCAN single point with electric field gradients, 2 runs (10 atoms, spin-polarised): 66 s (1,008 k-points) and 2.1 min (2,025 k-points) on 16 vCPUs (AMD EPYC)."]}}